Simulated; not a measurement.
{"formula": "Sr8Au3In4N5", "space_group": "Immm", "property": "relaxed structure and formation energy", "method": {"name": "r²SCAN", "program": "dft", "known_error": "On compounds other than oxides and halides in our tests, it missed measured formation enthalpies by 0.06 eV per atom and volumes by 1.6% on average. Its competing phases and elements may have used any of our builds. Put on one zero, their energies agreed within 0.13 meV per atom in nine of ten, but about one magnetic run in fifty ended in another state."}, "notes": ["The values with spin–orbit coupling rest on a further run, with no atom moved. All the others leave it out.", "The hull is built from a list of measured and predicted phases of these elements, in the same method. Most of those were relaxed by a learned potential and then loosely by DFT, which in a few left the potential's cell as it was.", "In our tests the cohesive energies of 22 transition metals missed by 0.4 eV per atom on average, and a compound carries its elements' errors in proportion.", "The states at the Fermi level are averaged over about 0.1 eV.", "A label such as Sr1 counts that element's sites, in the structure's order.", "The formation energy is relative to fcc Sr (ferromagnetic in r²SCAN, unlike the real metal; the moments lower that metal by about 8 meV per Sr atom), fcc Au, tetragonal In and N₂ molecules.", "Our list of phases has no other structure of this formula, so none was compared."], "structure": {"cell": {"a": 3.939, "b": 12.773, "c": 18.866}, "sites": [["Sr", "8l", 0, 0.3443, 0.4021], ["Sr", "8l", 0, 0.3511, 0.2117], ["Au", "2a", 0, 0, 0], ["Au", "4i", 0, 0, 0.1905], ["In", "4g", 0, 0.3544, 0], ["In", "4i", 0, 0, 0.417], ["N", "2b", 0, 0.5, 0.5], ["N", "8l", 0, 0.1628, 0.1929]], "relaxed_in": "r²SCAN", "before_relaxation": {"source": "a calculated one from the Open Quantum Materials Database", "space_group": "Immm", "cell": {"a": 3.942, "b": 12.915, "c": 18.876}, "sites": [["Sr", "8l", 0, 0.3456, 0.4015], ["Sr", "8l", 0, 0.3501, 0.2108], ["Au", "2a", 0, 0, 0], ["Au", "4i", 0, 0, 0.192], ["In", "4g", 0, 0.3487, 0], ["In", "4i", 0, 0, 0.4165], ["N", "2b", 0, 0.5, 0.5], ["N", "8l", 0, 0.1624, 0.1938]]}}, "values": {"formation_energy_eV_per_atom": -0.639, "energy_above_hull_meV_per_atom": 69, "cohesive_energy_eV_per_atom": 3.55, "band_gap_eV": 0.0, "states_at_fermi_level_per_eV_per_atom": 0.15, "unenhanced_sommerfeld_coefficient_mJ_per_K2_per_mol_of_atoms": 0.36, "density_g_per_cm3": 6.37, "volume_Å3_per_atom": 23.73, "magnetic_order": "none", "formation_energy_with_spin_orbit_eV_per_atom": -0.644, "band_gap_with_spin_orbit_eV": 0.0, "states_at_fermi_level_with_spin_orbit_per_eV_per_atom": 0.17, "dimensions_of_bonding": 3, "is_polar": false, "nearest_neighbours_Å": {"Au–N": 1.97, "Sr–N": 2.43, "In–In": 3.13}, "neighbours": {"Sr1": "3 N (2 at 2.66 and 1 at 2.71 Å), 4 Au (2 at 3.30 and 2 at 3.35 Å), 2 Sr at 3.59 and 3.70 Å and 2 In at 3.71 Å", "Sr2": "3 N (1 at 2.43 and 2 at 2.67 Å), 2 Au at 3.30 Å, 8 Sr at 3.55 to 3.94 Å and 3 In (2 at 3.66 and 1 at 3.99 Å)", "Au1 and Au2": "2 N at 1.97 to 2.08 Å (177 to 180° apart) and 8 Sr at 3.30 to 3.35 Å", "In1": "4 In at 3.13 Å and 6 Sr (4 at 3.71 and 2 at 3.99 Å) [3 more In at 3.72 to 3.94 Å]", "In2": "5 In at 3.13 Å and 4 Sr at 3.66 Å", "N1": "2 Au at 1.97 Å (180° apart) and 4 Sr at 2.71 Å [NAu₂Sr₄ octahedron, angles 86 to 94°]", "N2": "1 Au at 2.08 Å and 5 Sr (1 at 2.43, 2 at 2.66 and 2 at 2.67 Å) [NAuSr₅ octahedron, angles 85 to 98°]"}, "shortest_distances_of_other_pairs_Å": {"Au–Au": 3.59}, "lowest_mixture_of_other_formulas": [{"formula": "Sr5In2N4", "space_group": "Cmce", "share_of_atoms": 0.458, "formation_energy_eV_per_atom": -0.677, "structure_is_by_analogy": true}, {"formula": "SrAuIn", "space_group": "Pnma", "share_of_atoms": 0.35, "formation_energy_eV_per_atom": -0.745, "structure_is_from": "the Materials Project"}, {"formula": "SrN2", "space_group": "I4/mmm", "share_of_atoms": 0.125, "formation_energy_eV_per_atom": -0.654, "structure_is_from": "the Materials Project"}, {"formula": "SrAu", "space_group": "P2_1/m", "share_of_atoms": 0.067, "formation_energy_eV_per_atom": -0.822, "structure_is_from": "the Materials Project"}], "energy_above_that_mixture_meV_per_atom": 69}, "notes_on_the_results": {"notes": ["DFT reaches this structure both by itself and after a learned potential has taken the relaxation's first steps. No distortion of lower symmetry was looked for, except any that an order of spins or orbitals brings, so the crystal may be unstable against one.", "Through its 3 N, Sr1 shares an edge with 1 Sr, and corners with 9 Sr (Sr–N–Sr 86 to 180°). Through its 3 N, Sr2 shares edges with 3 Sr, and corners with 6 Sr (Sr–N–Sr 95 to 174°). That count leaves out Au and In.", "No moments survive from a start with parallel spins.", "Its electrons could fill whole bands, but these overlap the next by at least 1.12 eV."]}, "run_times": {"relaxation_and_ground_state": ["The learned potential PET-MAD, first guess at the structure, which DFT may not use (20 atoms): 9 s on 4 vCPUs (AMD EPYC).", "r²SCAN single point, 3 runs (20 atoms): from 21 s (81 k-points, light settings) to 44 s (24 k-points, spin-polarised) on 4 vCPUs (Intel Xeon), summing to 1.8 min.", "r²SCAN single point, 2 runs (20 atoms): 23 s (216 k-points) and 28 s (81 k-points, spin-polarised, light settings) on 16 vCPUs (Intel Xeon).", "r²SCAN relaxation, 3 runs (20 atoms): from 30 s (80 k-points, 6 steps) to 35 s (40 k-points, 5 steps) on 16 vCPUs (Intel Xeon), summing to 99 s.", "r²SCAN single point with band energies (20 atoms, 144 k-points, bands at 99 k-points): 30 s on 16 vCPUs (Intel Xeon).", "r²SCAN single point with density of states (20 atoms, 48 k-points, 384-point k-mesh for the density of states): 18 s on 16 vCPUs (Intel Xeon).", "r²SCAN+SOC single point with density of states (20 atoms, 48 k-points, 384-point k-mesh for the density of states): 2.1 min on 16 vCPUs (Intel Xeon).", "Together these used 94 vCPU-minutes."]}}